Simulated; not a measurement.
{"formula": "NbGe2", "space_group": "P6_222", "property": "relaxed structure and formation energy", "method": {"name": "r²SCAN", "program": "dft", "known_error": "On alloys and other crystals with few anions or none in our tests, it missed measured formation enthalpies by 0.05 eV per atom and volumes by 1.5% on average."}, "notes": ["A learned potential took the relaxation's first steps, and DFT finished it. No distortion of lower symmetry was looked for, except any that an order of spins or orbitals brings, so the crystal may be unstable against one.", "The hull is built from a list of measured and predicted phases of these elements, in the same method. Most of those were relaxed by a learned potential and then loosely by DFT, which in a few left the potential's cell as it was.", "In our tests the cohesive energies of 22 transition metals missed by 0.4 eV per atom on average, and a compound carries its elements' errors in proportion.", "The states at the Fermi level are averaged over about 0.1 eV.", "The formation energy is relative to bcc Nb and diamond Ge.", "Our list of phases has no other structure of this formula, so none was compared."], "values": {"formation_energy_eV_per_atom": -0.329, "energy_above_hull_meV_per_atom": 0, "cohesive_energy_eV_per_atom": 5.06, "band_gap_eV": 0.0, "states_at_fermi_level_per_eV_per_atom": 0.47, "unenhanced_sommerfeld_coefficient_mJ_per_K2_per_mol_of_atoms": 1.11, "density_g_per_cm3": 8.15, "volume_Å3_per_atom": 16.17, "magnetic_order": "none", "dimensions_of_bonding": 3, "is_polar": false, "nearest_neighbours_Å": {"Ge–Ge": 2.66, "Nb–Ge": 2.68}, "neighbours": {"Nb": "10 Ge (4 at 2.68, 4 at 2.86 and 2 at 2.91 Å) and 4 Nb at 3.36 Å", "Ge": "5 Ge (2 at 2.66, 1 at 2.82 and 2 at 2.91 Å) and 5 Nb (2 at 2.68, 2 at 2.86 and 1 at 2.91 Å)"}, "lowest_mixture_of_other_formulas": [{"formula": "Nb5Ge3", "space_group": "I4/mcm", "share_of_atoms": 0.533, "formation_energy_eV_per_atom": -0.555, "structure_is_from": "Alexandria"}, {"formula": "Ge", "share_of_atoms": 0.467}], "energy_above_that_mixture_meV_per_atom": -33}, "measured": ["The measured resistivity is 29 μΩ cm, along c, at 300 K, by electrical transport measurement, on a single crystal (Sato et al., arXiv:2311.11341, 2023).", "The measured resistivity is 54 μΩ cm, in the basal plane, at 300 K, by electrical transport measurement, on a single crystal (Sato et al., arXiv:2311.11341, 2023).", "The measured electron–phonon coupling is 0.51, by McMillan's formula from the critical temperature, from the heat capacity, on a single crystal (Lv et al., arXiv:2008.10841, 2020).", "The measured superconducting critical temperature is about 2 K, by heat capacity, on a single crystal (Lv et al., arXiv:2008.10841, 2020).", "The measured Sommerfeld coefficient is 7.35 mJ/K² per mole of formula units, by heat capacity, on a single crystal (Lv et al., arXiv:2008.10841, 2020).", "Measured: Sommerfeld coefficient 2.45 mJ/(K² mol of atoms) (by heat capacity, on a single crystal).", "Measured: band gap 0 eV (CrSi2 type, metallic, no gap).", "Measured: density 8.2 g/cm³ (CrSi2 type, x-ray density).", "Measured: density 8.295 g/cm³ (CrSi2 type, X-ray density).", "Measured: formation enthalpy -87.1 kJ/mol (hexagonal, 298 K, derived from disproportionation temperature and thermodynamic data).", "Measured: formation enthalpy -20.8 kcal/mol (298 K)."], "structure": {"cell": {"a": 4.981, "c": 6.773}, "sites": [["Nb", "3c", 0.5, 0, 0], ["Ge", "6i", 0.1633, 0.3266, 0]], "relaxed_in": "r²SCAN", "before_relaxation": {"source": "a calculated one from the Materials Project", "space_group": "P6_222", "cell": {"a": 4.989, "c": 6.784}, "sites": [["Nb", "3c", 0.5, 0, 0], ["Ge", "6i", 0.1632, 0.3264, 0]]}}, "notes_on_the_results": {"notes": ["The relaxed crystal is itself among the listed phases, one from the Materials Project, and the Materials Project or the COD lists a sample in its space group.", "No lower state came from starting with parallel or opposed spins."]}, "run_times": {"relaxation_and_ground_state": ["The learned potential PET-MAD, first guess at the structure, which DFT may not use (9 atoms): 9 s on 4 vCPUs (AMD EPYC).", "r²SCAN single point, 9 runs: from 5 s (9 atoms, 288 k-points, light settings) to 76 s (9 atoms, 294 k-points, spin-polarised, light settings) on 4 vCPUs, summing to 5.2 min.", "r²SCAN single point (18 atoms, 144 k-points, spin-polarised, light settings): 10 s on one H100 GPU.", "r²SCAN single point, 2 runs (18 atoms, spin-polarised, light settings): 33 s (147 k-points) and 57 s (144 k-points) on 16 vCPUs (AMD EPYC).", "r²SCAN relaxation (9 atoms, 384 k-points, 4 steps): 40 s on 4 vCPUs (Intel Xeon 6975P-C).", "r²SCAN single point with band energies (9 atoms, 384 k-points, bands at 146 k-points): 31 s on 4 vCPUs (AMD EPYC).", "Together these used 50 vCPU-minutes and 10 s of an H100."]}}